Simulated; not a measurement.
{"formula": "Ba2MoO5", "space_group": "P1", "property": "infrared spectrum", "method": {"name": "r²SCAN, from the harmonic vibrations at Γ and the Born charges", "program": "dft", "known_error": "In our tests of r²SCAN on 200 measured infrared and Raman lines of 41 crystals, half of the frequencies were within 1.6% and nine in ten within 7%, soft ones worst, but no intensity was compared with a measurement."}, "notes": ["By symmetry, the optical modes are 93A, seen in both Raman and infrared spectra.", "Only a few kinds of bond are examined in naming a mode's motion, so it may also stretch others.", "The lines are at their harmonic, transverse frequencies. Stability away from Γ wasn't calculated. Intensities are areas, averaged over directions and for a mole of the formula as it's written. A relative one has the largest as 100. Only the main shares of the kinetic energy are given.", "The remaining notes are on the crystal's structure and ground state.", "The gap in r²SCAN is typically 20 to 30% too narrow, by our tests."], "caution": "Some of these results are doubtful; see the notes after them.", "structure": {"cell": {"a": 4.436, "b": 11.704, "c": 11.982, "alpha": 90, "beta": 90.26, "gamma": 90.21}, "sites": [["Ba", "1a", 0, 0, 0], ["Ba", "1a", 0.0018, 0.0304, 0.3561], ["Ba", "1a", 0.0064, 0.53, 0.2794], ["Ba", "1a", 0.0198, 0.5007, 0.6353], ["Ba", "1a", 0.5083, 0.2306, 0.1346], ["Ba", "1a", 0.5209, 0.7013, 0.8562], ["Ba", "1a", 0.5223, 0.2012, 0.779], ["Ba", "1a", 0.5331, 0.7308, 0.5002], ["Mo", "1a", 0.1089, 0.929, 0.695], ["Mo", "1a", 0.4198, 0.8022, 0.1953], ["Mo", "1a", 0.4245, 0.3026, 0.4403], ["Mo", "1a", 0.9354, 0.4287, 0.9403], ["O", "1a", 0.0115, 0.8873, 0.5569], ["O", "1a", 0.0146, 0.8332, 0.8061], ["O", "1a", 0.0149, 0.1179, 0.1749], ["O", "1a", 0.021, 0.5733, 0.9057], ["O", "1a", 0.0226, 0.0733, 0.7291], ["O", "1a", 0.0281, 0.618, 0.4603], ["O", "1a", 0.0247, 0.8067, 0.1957], ["O", "1a", 0.0287, 0.3331, 0.8292], ["O", "1a", 0.0295, 0.3083, 0.4399], ["O", "1a", 0.0326, 0.3876, 0.0785], ["O", "1a", 0.504, 0.9239, 0.696], ["O", "1a", 0.5073, 0.1579, 0.4064], ["O", "1a", 0.5111, 0.1128, 0.9597], ["O", "1a", 0.508, 0.658, 0.2298], ["O", "1a", 0.5139, 0.8979, 0.3067], ["O", "1a", 0.5174, 0.3976, 0.3284], ["O", "1a", 0.5162, 0.8441, 0.0575], ["O", "1a", 0.5225, 0.6134, 0.6753], ["O", "1a", 0.5251, 0.3447, 0.578], ["O", "1a", 0.5402, 0.4228, 0.9394]], "relaxed_in": "r²SCAN", "starting_structure": "a calculated one from the Alexandria database"}, "values": {"infrared_active_lines": 93, "strongest_line_cm-1": 783, "its_intensity_km_per_mol": 869, "total_intensity_km_per_mol": 5006, "highest_polar_longitudinal_frequency_cm-1": 895, "lines": [{"frequency_cm-1": 41, "symmetry": "A", "relative_intensity": 0, "raman_active": true, "kinetic_energy": "Ba 57%, Mo 23%, O 20%"}, {"frequency_cm-1": 43, "symmetry": "A", "relative_intensity": 0, "raman_active": true, "kinetic_energy": "Ba 55%, Mo 26%, O 19%"}, {"frequency_cm-1": 44, "symmetry": "A", "relative_intensity": 0, "raman_active": true, "kinetic_energy": "Ba 54%, Mo 28%, O 18%"}, {"frequency_cm-1": 49, "symmetry": "A", "relative_intensity": 0, "raman_active": true, "kinetic_energy": "Ba 83%"}, {"frequency_cm-1": 50, "symmetry": "A", "relative_intensity": 0, "raman_active": true, "kinetic_energy": "Ba 59%, Mo 21%, O 20%"}, {"frequency_cm-1": 54, "symmetry": "A", "relative_intensity": 0, "raman_active": true, "kinetic_energy": "Ba 80%"}, {"frequency_cm-1": 59, "symmetry": "A", "relative_intensity": 0, "raman_active": true, "kinetic_energy": "Ba 86%"}, {"frequency_cm-1": 60, "symmetry": "A", "relative_intensity": 0, "raman_active": true, "kinetic_energy": "Ba 86%"}, {"frequency_cm-1": 67, "symmetry": "A", "relative_intensity": 0, "raman_active": true, "kinetic_energy": "Ba 64%, Mo 19%, O 17%"}, {"frequency_cm-1": 70, "symmetry": "A", "relative_intensity": 0, "raman_active": true, "kinetic_energy": "Ba 64%, O 21%"}, {"frequency_cm-1": 77, "symmetry": "A", "relative_intensity": 1, "raman_active": true, "kinetic_energy": "Ba 54%, O 24%, Mo 22%"}, {"frequency_cm-1": 77, "symmetry": "A", "relative_intensity": 2, "raman_active": true, "kinetic_energy": "Ba 71%, O 17%"}, {"frequency_cm-1": 79, "symmetry": "A", "relative_intensity": 0, "raman_active": true, "kinetic_energy": "Ba 55%, Mo 24%, O 21%"}, {"frequency_cm-1": 80, "symmetry": "A", "relative_intensity": 0, "raman_active": true, "kinetic_energy": "Ba 53%, O 26%, Mo 21%"}, {"frequency_cm-1": 81, "symmetry": "A", "relative_intensity": 0, "raman_active": true, "kinetic_energy": "Ba 73%, O 17%"}, {"frequency_cm-1": 86, "symmetry": "A", "relative_intensity": 0, "raman_active": true, "kinetic_energy": "Ba 47%, Mo 31%, O 22%"}, {"frequency_cm-1": 87, "symmetry": "A", "relative_intensity": 0, "raman_active": true, "kinetic_energy": "Ba 80%"}, {"frequency_cm-1": 88, "symmetry": "A", "relative_intensity": 3, "raman_active": true, "kinetic_energy": "Ba 69%, O 17%"}, {"frequency_cm-1": 94, "symmetry": "A", "relative_intensity": 7, "raman_active": true, "kinetic_energy": "Mo 36%, O 33%, Ba 31%", "motion": "shifts MoO₄ groups"}, {"frequency_cm-1": 94, "symmetry": "A", "relative_intensity": 1, "raman_active": true, "kinetic_energy": "Ba 47%, Mo 29%, O 23%"}, {"frequency_cm-1": 95, "symmetry": "A", "relative_intensity": 2, "raman_active": true, "kinetic_energy": "Ba 37%, O 32%, Mo 30%"}, {"frequency_cm-1": 97, "symmetry": "A", "relative_intensity": 2, "raman_active": true, "kinetic_energy": "Mo 47%, O 32%, Ba 21%", "motion": "shifts MoO₄ groups"}, {"frequency_cm-1": 99, "symmetry": "A", "relative_intensity": 2, "raman_active": true, "kinetic_energy": "Ba 47%, Mo 31%, O 22%"}, {"frequency_cm-1": 101, "symmetry": "A", "relative_intensity": 0, "raman_active": true, "kinetic_energy": "Mo 42%, O 30%, Ba 28%", "motion": "shifts MoO₄ groups"}, {"frequency_cm-1": 101, "symmetry": "A", "relative_intensity": 3, "raman_active": true, "kinetic_energy": "Ba 57%, Mo 23%, O 20%"}, {"frequency_cm-1": 104, "symmetry": "A", "relative_intensity": 0, "raman_active": true, "kinetic_energy": "Ba 51%, Mo 30%, O 20%"}, {"frequency_cm-1": 116, "symmetry": "A", "relative_intensity": 2, "raman_active": true, "kinetic_energy": "Ba 67%, Mo 17%, O 16%"}, {"frequency_cm-1": 117, "symmetry": "A", "relative_intensity": 4, "raman_active": true, "kinetic_energy": "Ba 58%, Mo 23%, O 19%"}, {"frequency_cm-1": 118, "symmetry": "A", "relative_intensity": 1, "raman_active": true, "kinetic_energy": "O 50%, Ba 39%"}, {"frequency_cm-1": 120, "symmetry": "A", "relative_intensity": 0, "raman_active": true, "kinetic_energy": "Ba 53%, Mo 28%, O 19%"}, {"frequency_cm-1": 124, "symmetry": "A", "relative_intensity": 1, "raman_active": true, "kinetic_energy": "O 78%, Ba 18%", "motion": "turns MoO₄ groups"}, {"frequency_cm-1": 125, "symmetry": "A", "relative_intensity": 1, "raman_active": true, "kinetic_energy": "O 74%, Ba 20%", "motion": "turns MoO₄ groups"}, {"frequency_cm-1": 129, "symmetry": "A", "relative_intensity": 0, "raman_active": true, "kinetic_energy": "Ba 81%, O 17%"}, {"frequency_cm-1": 134, "symmetry": "A", "relative_intensity": 0, "raman_active": true, "kinetic_energy": "O 51%, Ba 48%"}, {"frequency_cm-1": 150, "symmetry": "A", "relative_intensity": 0, "raman_active": true, "kinetic_energy": "Ba 87%"}, {"frequency_cm-1": 152, "symmetry": "A", "relative_intensity": 0, "raman_active": true, "kinetic_energy": "Ba 84%, O 16%"}, {"frequency_cm-1": 155, "symmetry": "A", "relative_intensity": 0, "raman_active": true, "kinetic_energy": "Ba 63%, O 37%"}, {"frequency_cm-1": 199, "symmetry": "A", "relative_intensity": 0, "raman_active": true, "kinetic_energy": "O 91%", "motion": "turns MoO₄ groups"}, {"frequency_cm-1": 202, "symmetry": "A", "relative_intensity": 2, "raman_active": true, "kinetic_energy": "O 91%", "motion": "turns MoO₄ groups"}, {"frequency_cm-1": 202, "symmetry": "A", "relative_intensity": 1, "raman_active": true, "kinetic_energy": "O 93%", "motion": "turns MoO₄ groups"}, {"frequency_cm-1": 206, "symmetry": "A", "relative_intensity": 0, "raman_active": true, "kinetic_energy": "O 91%", "motion": "turns MoO₄ groups"}, {"frequency_cm-1": 208, "symmetry": "A", "relative_intensity": 4, "raman_active": true, "kinetic_energy": "O 95%", "motion": "turns MoO₄ groups"}, {"frequency_cm-1": 211, "symmetry": "A", "relative_intensity": 0, "raman_active": true, "kinetic_energy": "O 97%", "motion": "turns MoO₄ groups"}, {"frequency_cm-1": 213, "symmetry": "A", "relative_intensity": 1, "raman_active": true, "kinetic_energy": "O 96%", "motion": "turns MoO₄ groups"}, {"frequency_cm-1": 215, "symmetry": "A", "relative_intensity": 9, "raman_active": true, "kinetic_energy": "O 97%", "motion": "turns MoO₄ groups"}, {"frequency_cm-1": 220, "symmetry": "A", "relative_intensity": 31, "raman_active": true, "kinetic_energy": "O 95%"}, {"frequency_cm-1": 221, "symmetry": "A", "relative_intensity": 7, "raman_active": true, "kinetic_energy": "O 95%"}, {"frequency_cm-1": 235, "symmetry": "A", "relative_intensity": 0, "raman_active": true, "kinetic_energy": "O 98%"}, {"frequency_cm-1": 236, "symmetry": "A", "relative_intensity": 0, "raman_active": true, "kinetic_energy": "O 99%"}, {"frequency_cm-1": 249, "symmetry": "A", "relative_intensity": 0, "raman_active": true, "kinetic_energy": "O 97%"}, {"frequency_cm-1": 252, "symmetry": "A", "relative_intensity": 0, "raman_active": true, "kinetic_energy": "O 97%"}, {"frequency_cm-1": 290, "symmetry": "A", "relative_intensity": 21, "raman_active": true, "kinetic_energy": "O 87%"}, {"frequency_cm-1": 291, "symmetry": "A", "relative_intensity": 8, "raman_active": true, "kinetic_energy": "O 94%", "motion": "bends MoO₄ groups"}, {"frequency_cm-1": 299, "symmetry": "A", "relative_intensity": 0, "raman_active": true, "kinetic_energy": "O 94%", "motion": "bends MoO₄ groups"}, {"frequency_cm-1": 305, "symmetry": "A", "relative_intensity": 0, "raman_active": true, "kinetic_energy": "O 97%", "motion": "bends MoO₄ groups"}, {"frequency_cm-1": 307, "symmetry": "A", "relative_intensity": 0, "raman_active": true, "kinetic_energy": "O 97%", "motion": "bends MoO₄ groups"}, {"frequency_cm-1": 315, "symmetry": "A", "relative_intensity": 2, "raman_active": true, "kinetic_energy": "O 96%", "motion": "bends MoO₄ groups"}, {"frequency_cm-1": 316, "symmetry": "A", "relative_intensity": 0, "raman_active": true, "kinetic_energy": "O 96%", "motion": "bends MoO₄ groups"}, {"frequency_cm-1": 319, "symmetry": "A", "relative_intensity": 3, "raman_active": true, "kinetic_energy": "O 96%", "motion": "bends MoO₄ groups"}, {"frequency_cm-1": 328, "symmetry": "A", "relative_intensity": 8, "raman_active": true, "kinetic_energy": "O 91%", "motion": "bends MoO₄ groups"}, {"frequency_cm-1": 343, "symmetry": "A", "relative_intensity": 15, "raman_active": true, "kinetic_energy": "O 84%", "motion": "bends MoO₄ groups"}, {"frequency_cm-1": 351, "symmetry": "A", "relative_intensity": 9, "raman_active": true, "kinetic_energy": "O 81%, Mo 19%", "motion": "bends MoO₄ groups"}, {"frequency_cm-1": 352, "symmetry": "A", "relative_intensity": 3, "raman_active": true, "kinetic_energy": "O 82%, Mo 17%", "motion": "bends MoO₄ groups"}, {"frequency_cm-1": 353, "symmetry": "A", "relative_intensity": 5, "raman_active": true, "kinetic_energy": "O 83%, Mo 16%", "motion": "bends MoO₄ groups"}, {"frequency_cm-1": 356, "symmetry": "A", "relative_intensity": 3, "raman_active": true, "kinetic_energy": "O 86%", "motion": "bends MoO₄ groups"}, {"frequency_cm-1": 358, "symmetry": "A", "relative_intensity": 5, "raman_active": true, "kinetic_energy": "O 85%", "motion": "bends MoO₄ groups"}, {"frequency_cm-1": 361, "symmetry": "A", "relative_intensity": 3, "raman_active": true, "kinetic_energy": "O 87%", "motion": "bends MoO₄ groups"}, {"frequency_cm-1": 362, "symmetry": "A", "relative_intensity": 5, "raman_active": true, "kinetic_energy": "O 87%", "motion": "bends MoO₄ groups"}, {"frequency_cm-1": 364, "symmetry": "A", "relative_intensity": 4, "raman_active": true, "kinetic_energy": "O 87%", "motion": "bends MoO₄ groups"}, {"frequency_cm-1": 368, "symmetry": "A", "relative_intensity": 29, "raman_active": true, "kinetic_energy": "O 94%"}, {"frequency_cm-1": 369, "symmetry": "A", "relative_intensity": 2, "raman_active": true, "kinetic_energy": "O 86%", "motion": "bends MoO₄ groups"}, {"frequency_cm-1": 370, "symmetry": "A", "relative_intensity": 6, "raman_active": true, "kinetic_energy": "O 87%", "motion": "bends MoO₄ groups"}, {"frequency_cm-1": 372, "symmetry": "A", "relative_intensity": 1, "raman_active": true, "kinetic_energy": "O 89%", "motion": "bends MoO₄ groups"}, {"frequency_cm-1": 385, "symmetry": "A", "relative_intensity": 0, "raman_active": true, "kinetic_energy": "O 87%"}, {"frequency_cm-1": 390, "symmetry": "A", "relative_intensity": 3, "raman_active": true, "kinetic_energy": "O 93%"}, {"frequency_cm-1": 417, "symmetry": "A", "relative_intensity": 0, "raman_active": true, "kinetic_energy": "O 95%"}, {"frequency_cm-1": 419, "symmetry": "A", "relative_intensity": 0, "raman_active": true, "kinetic_energy": "O 96%"}, {"frequency_cm-1": 783, "symmetry": "A", "relative_intensity": 100, "raman_active": true, "kinetic_energy": "O 78%, Mo 22%", "motion": "stretches Mo–O antisymmetrically"}, {"frequency_cm-1": 785, "symmetry": "A", "relative_intensity": 3, "raman_active": true, "kinetic_energy": "O 77%, Mo 23%", "motion": "stretches Mo–O antisymmetrically"}, {"frequency_cm-1": 795, "symmetry": "A", "relative_intensity": 97, "raman_active": true, "kinetic_energy": "O 79%, Mo 21%", "motion": "stretches Mo–O antisymmetrically"}, {"frequency_cm-1": 807, "symmetry": "A", "relative_intensity": 22, "raman_active": true, "kinetic_energy": "O 85%", "motion": "stretches Mo–O antisymmetrically"}, {"frequency_cm-1": 810, "symmetry": "A", "relative_intensity": 46, "raman_active": true, "kinetic_energy": "O 85%", "motion": "stretches Mo–O antisymmetrically"}, {"frequency_cm-1": 811, "symmetry": "A", "relative_intensity": 26, "raman_active": true, "kinetic_energy": "O 84%, Mo 16%", "motion": "stretches Mo–O antisymmetrically"}, {"frequency_cm-1": 813, "symmetry": "A", "relative_intensity": 31, "raman_active": true, "kinetic_energy": "O 85%", "motion": "stretches Mo–O antisymmetrically"}, {"frequency_cm-1": 817, "symmetry": "A", "relative_intensity": 0, "raman_active": true, "kinetic_energy": "O 78%, Mo 22%", "motion": "stretches Mo–O antisymmetrically"}, {"frequency_cm-1": 831, "symmetry": "A", "relative_intensity": 1, "raman_active": true, "kinetic_energy": "O 77%, Mo 22%", "motion": "stretches Mo–O antisymmetrically"}, {"frequency_cm-1": 860, "symmetry": "A", "relative_intensity": 5, "raman_active": true, "kinetic_energy": "O 80%, Mo 19%", "motion": "stretches Mo–O antisymmetrically"}, {"frequency_cm-1": 863, "symmetry": "A", "relative_intensity": 0, "raman_active": true, "kinetic_energy": "O 80%, Mo 20%", "motion": "stretches Mo–O antisymmetrically"}, {"frequency_cm-1": 871, "symmetry": "A", "relative_intensity": 9, "raman_active": true, "kinetic_energy": "O 79%, Mo 21%", "motion": "stretches Mo–O antisymmetrically"}, {"frequency_cm-1": 890, "symmetry": "A", "relative_intensity": 0, "raman_active": true, "kinetic_energy": "O 99%", "motion": "stretches Mo–O symmetrically"}, {"frequency_cm-1": 890, "symmetry": "A", "relative_intensity": 2, "raman_active": true, "kinetic_energy": "O 99%", "motion": "stretches Mo–O symmetrically"}, {"frequency_cm-1": 890, "symmetry": "A", "relative_intensity": 0, "raman_active": true, "kinetic_energy": "O 99%", "motion": "stretches Mo–O symmetrically"}, {"frequency_cm-1": 891, "symmetry": "A", "relative_intensity": 0, "raman_active": true, "kinetic_energy": "O 100%", "motion": "stretches Mo–O symmetrically"}]}, "ground_state": {"method": "r²SCAN", "program": "dft", "energy_above_hull_meV_per_atom": 77, "magnetic_order": "none"}, "notes_on_the_results": {"notes": ["The second strongest line, at 795 cm⁻¹, is 97% as strong as the strongest, so a small error could make them change places.", "The Born charges, as means over directions and each element's atoms, are 2.66 for Ba, 4.10 for Mo and −1.89 for O. A line's dipole needn't follow from the mean Born charges, since their principal values run from 2.18 to 3.25 for Ba and from −3.39 to −0.61 for O.", "The remaining notes are on the crystal's structure and ground state.", "The crystal lies 77 meV per atom above another structure of this formula, one built by analogy with a form of Ba₂IrO₅, in space group Pna2_1."]}, "run_times": {"this_property": ["r²SCAN DFPT Γ-point phonons, permittivity and Born charges with their ground state (32 atoms, 24 k-points, further k-points of its own for the field's response): 2.5 min on 16 vCPUs (AMD EPYC 9R45)."]}}